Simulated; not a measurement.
{"material": "Sr2Pb3", "space_group": "P4/mbm (127)", "method": "Plane-wave PAW DFT in our DFT code, on a perfect, fully ordered crystal, which may really be disordered, or stable only at another pressure or temperature. The main method, r²SCAN, relaxed it at 0 K within its space group, and searched its primitive cell for a lower electronic or magnetic state. Its Fermi surface is in r²SCAN, PBEsol, LAK (the meta-GGA of Lebeda, Aschebrock and Kümmel), HSE06 and r²SCAN with spin–orbit coupling, all from that structure and any moments, with no further search. Spin–orbit coupling is left out unless it's named. The interpolated bands were cut into sheets at a row of energies, for a thermal mean at 295 K, and Chambers's formula was summed over the electrons' semiclassical orbits on them, without magnetic breakdown. Except in any section on phonons, the scattering isn't calculated. Every state is assumed to have either the same mean free path λ or the same relaxation time, whose size then cancels from the weak-field Hall coefficient.", "definitions": "The Hall tensor R is that of E = (R B) × J, and is negative for electrons. Its mean is a third of its trace. The Hall density is 1/|eR|, from that mean, and counts the carriers only for a single round pocket. ρλ is the resistivity times an equal path, and its mean is that of the mean conductivity. The Hall mobility is the size of the mean R over the mean resistivity, so in an anisotropic metal it mixes directions. It's left out where the anisotropy is extreme, or puts it above the mobility for every choice of axes. The ballistic conductance is per area of the named plane. x lies along a, y in the plane of a and b, and z at right angles to both.", "tests": "Our tests, as shares of a Hall tensor's largest component (or of 0.5e-10 m³/C, if that is more), for assumed scattering: in the main method, finer meshes and sheets moved about 4,000 metals' tensors at 0 K by a median 0.3%, about one in 100 by over 10%, and the worst by 56%. Our own sum over the triangles stands in for the orbits where the usual sheets failed, where ρλ differs over tenfold between directions, or where the tensors at 0 and 295 K lie very far apart. In PBEsol, VASP with BoltzTraP2 repeated 131 cells of up to 8 atoms within a median 2.5% for equal paths and 5% for equal times, though a tenth were over about 20% off, and the worst 73%. The finer settings moved the mean transverse magnetoresistance at 100 T nm by a median 0.3% of itself and up to 20%, where it's over 0.001%. HSE06's k-mesh is twice as coarse as the others', and neither it nor the phonons' meshes were tested.", "lab_check": "Our Hall coefficients missed their lab check, which was fixed beforehand for equal paths. In 15 nonmagnetic compounds at room temperature, two of them silicides and none an aluminide, the main method's differed from the measured ones by a median 59%, with one sign wrong, and 5 of 14 elements' signs were wrong too. For equal times the compounds' differed by 57%, with no sign wrong. With the phonons' own scattering they differed by 39%, with no sign wrong, in the 14 that gave a value. Most of the measurements are of films or were read off figures, and three doubtful ones were left out. Other studies of three of our worst misses, which we looked for only afterwards, differ from those used by up to tenfold and lie nearer to ours, so these figures may overstate our errors up to twofold.", "series": ["The Pb–Sr system: Hall coefficients"], "with_the_phonons'_scattering": "Its phonons weren't calculated, so its stability is unchecked too.", "Hall_coefficient_at_295_K_for_assumed_scattering_1e-10_m3_C": {"r²SCAN": {"equal_mean_free_paths": {"field along a": 1.23, "field along c": 10.2, "mean": 4.23}, "equal_relaxation_times": {"field along a": 0.036, "field along c": 11.2, "mean": 3.77}}, "PBEsol": {"equal_mean_free_paths": {"field along a": 1.45, "field along c": 10.6, "mean": 4.51}, "equal_relaxation_times": {"field along a": 0.375, "field along c": 11.1, "mean": 3.93}}, "LAK": {"equal_mean_free_paths": {"field along a": 1.34, "field along c": 10.3, "mean": 4.33}, "equal_relaxation_times": {"field along a": 0.358, "field along c": 11.8, "mean": 4.16}}, "HSE06": {"equal_mean_free_paths": {"field along a": 1.21, "field along c": 10.3, "mean": 4.23}, "equal_relaxation_times": {"field along a": 0.285, "field along c": 10.8, "mean": 3.8}}, "r²SCAN with spin–orbit coupling": {"equal_mean_free_paths": {"field along a": -0.649, "field along c": 11.7, "mean": 3.46}, "equal_relaxation_times": {"field along a": -1.96, "field along c": 11.2, "mean": 2.41}}}, "its_mean_for_equal_paths": {"sign": "All 5 methods with a value have it positive, though they share that assumption.", "range_across_methods_1e-10_m3_C": 1.05, "as_percent_of_their_mean_size": 25.0}, "from_that_mean": {"r²SCAN": {"sign": "as of holes", "Hall_density_1e22_per_cm3": 1.47, "Hall_density_per_atom": 0.515, "Hall_mobility_for_each_nm_of_path_cm2_V_s": 1.95}, "PBEsol": {"sign": "as of holes", "Hall_density_1e22_per_cm3": 1.38, "Hall_density_per_atom": 0.484, "Hall_mobility_for_each_nm_of_path_cm2_V_s": 2.08}, "LAK": {"sign": "as of holes", "Hall_density_1e22_per_cm3": 1.44, "Hall_density_per_atom": 0.503, "Hall_mobility_for_each_nm_of_path_cm2_V_s": 2.02}, "HSE06": {"sign": "as of holes", "Hall_density_1e22_per_cm3": 1.48, "Hall_density_per_atom": 0.515, "Hall_mobility_for_each_nm_of_path_cm2_V_s": 1.96}, "r²SCAN with spin–orbit coupling": {"sign": "as of holes", "Hall_density_1e22_per_cm3": 1.8, "Hall_density_per_atom": 0.63, "Hall_mobility_for_each_nm_of_path_cm2_V_s": 1.23}}, "by_band_in_r²SCAN_for_equal_paths": {"about": "The bands near the Fermi level, upwards in energy, but for those with next to no part. Two that a screw axis sticks together on a face of the zone count as one.", "bands": [{"percent_of_the_conductivity": 6.1, "part_of_the_mean_Hall_coefficient_1e-10_m3_C": 1.47}, {"percent_of_the_conductivity": 46.2, "part_of_the_mean_Hall_coefficient_1e-10_m3_C": 4.45}, {"percent_of_the_conductivity": 47.7, "part_of_the_mean_Hall_coefficient_1e-10_m3_C": -1.68}]}, "magnetoresistance": {"about": "The rise of the resistivity in a field, in % and to no finer than 0.001, for equal paths. It depends only on the field times the path. A mean is over fields and currents along x, y and z. These values have no lab check.", "transverse_mean": {"r²SCAN": {"100 T nm": 2.5, "1000 T nm": 43.0}, "PBEsol": {"100 T nm": 2.3, "1000 T nm": 41.0}, "LAK": {"100 T nm": 2.4, "1000 T nm": 42.0}, "HSE06": {"100 T nm": 2.6, "1000 T nm": 43.0}, "r²SCAN with spin–orbit coupling": {"100 T nm": 1.7, "1000 T nm": 37.0}}, "longitudinal_mean": {"r²SCAN": {"100 T nm": 1.1, "1000 T nm": 16.0}, "PBEsol": {"100 T nm": 1.0, "1000 T nm": 15.0}, "LAK": {"100 T nm": 1.1, "1000 T nm": 15.0}, "HSE06": {"100 T nm": 1.2, "1000 T nm": 17.0}, "r²SCAN with spin–orbit coupling": {"100 T nm": 0.33, "1000 T nm": 7.4}}, "in_r²SCAN_at_100_T_nm": {"field along x": {"current along x": 1.3, "current along y": 2.4, "current along z": 3.1}, "field along y": {"current along x": 2.4, "current along y": 1.3, "current along z": 3.1}, "field along z": {"current along x": 2.1, "current along y": 2.1, "current along z": 0.72}}}, "Fermi_surface": {"r²SCAN": {"rho_lambda_1e-16_ohm_m2": {"along a": 21.2, "along c": 22.7, "mean": 21.7}, "mean_speed_1e5_m_s": 6.74, "ballistic_conductance_1e15_S_m2": {"(001)": 0.268, "(100)": 0.342, "(110)": 0.322, "(101)": 0.346, "(111)": 0.354}}, "PBEsol": {"rho_lambda_1e-16_ohm_m2": {"along a": 21.5, "along c": 22.2, "mean": 21.7}, "mean_speed_1e5_m_s": 6.26, "ballistic_conductance_1e15_S_m2": {"(001)": 0.276, "(100)": 0.339, "(110)": 0.321, "(101)": 0.347, "(111)": 0.355}}, "LAK": {"rho_lambda_1e-16_ohm_m2": {"along a": 21.0, "along c": 22.3, "mean": 21.5}, "mean_speed_1e5_m_s": 6.76, "ballistic_conductance_1e15_S_m2": {"(001)": 0.273, "(100)": 0.345, "(110)": 0.325, "(101)": 0.35, "(111)": 0.358}}, "HSE06": {"rho_lambda_1e-16_ohm_m2": {"along a": 21.1, "along c": 22.9, "mean": 21.6}, "mean_speed_1e5_m_s": 7.47, "ballistic_conductance_1e15_S_m2": {"(001)": 0.266, "(100)": 0.345, "(110)": 0.324, "(101)": 0.345, "(111)": 0.354}}, "r²SCAN with spin–orbit coupling": {"rho_lambda_1e-16_ohm_m2": {"along a": 27.7, "along c": 29.1, "mean": 28.2}, "mean_speed_1e5_m_s": 5.32, "ballistic_conductance_1e15_S_m2": {"(001)": 0.216, "(100)": 0.26, "(110)": 0.243, "(101)": 0.266, "(111)": 0.27}}}, "at_0_K": {"Hall_coefficient_1e-10_m3_C": {"r²SCAN": {"equal_mean_free_paths": {"field along a": 1.29, "field along c": 10.4, "mean": 4.33}, "equal_relaxation_times": {"field along a": 0.0, "field along c": 11.1, "mean": 3.69}}}, "largest_change_of_a_component_with_finer_meshes_and_sheets_in_r²SCAN": {"equal_mean_free_paths": {"1e-10_m3_C": 0.024, "percent_of_the_largest_component": 0.2}, "equal_relaxation_times": {"1e-10_m3_C": 0.027, "percent_of_the_largest_component": 0.2}}}, "copper_calculated_likewise": {"Hall_coefficient_at_295_K_1e-10_m3_C": {"with_the_phonons'_scattering": {"r²SCAN": -0.399, "PBEsol": -0.389, "RPBE": -0.477}, "equal_mean_free_paths": {"r²SCAN": -0.357, "PBEsol": -0.358, "LAK": -0.35, "HSE06": -0.375}, "equal_relaxation_times": {"r²SCAN": -0.452, "PBEsol": -0.453, "LAK": -0.444, "HSE06": -0.472}}, "transverse_magnetoresistance_at_100_T_nm_percent": {"r²SCAN": 0.027, "PBEsol": 0.027, "LAK": 0.027, "HSE06": 0.028}}, "structure_in_r²SCAN": {"conventional_cell": {"lengths_A": [8.3729, 8.3729, 4.983], "angles_deg": [90.0, 90.0, 90.0]}, "primitive_vectors_A": [[8.3729, 0.0, 0.0], [0.0, 8.3729, 0.0], [0.0, 0.0, 4.983]], "fractional_sites": [["Sr", 0.173, 0.673, 0.0], ["Sr", 0.827, 0.327, 0.0], ["Sr", 0.327, 0.173, 0.0], ["Sr", 0.673, 0.827, 0.0], ["Pb", 0.0, 0.0, 0.5], ["Pb", 0.5, 0.5, 0.5], ["Pb", 0.3711, 0.8711, 0.5], ["Pb", 0.6289, 0.1289, 0.5], ["Pb", 0.1289, 0.3711, 0.5], ["Pb", 0.8711, 0.6289, 0.5]]}, "run_times": ["r²SCAN relaxation of the crystal, with a search for lower electronic states, in our DFT code (10 atoms): 213 s on 32 vCPUs (Intel Xeon).", "r²SCAN Fermi sheets at 295 K, with their orbits in a magnetic field, in our DFT code (10 atoms): 209 s on 16 vCPUs (AMD EPYC).", "r²SCAN Fermi sheets at 0 K, with their orbits in a magnetic field, in our DFT code, 2 runs (10 atoms): 41 to 71 s each on 16 vCPUs (AMD EPYC, Intel Xeon).", "PBEsol Fermi sheets at 295 K, with their orbits in a magnetic field, in our DFT code (10 atoms): 158 s on 16 vCPUs (Intel Xeon).", "LAK Fermi sheets at 295 K, with their orbits in a magnetic field, in our DFT code (10 atoms): 217 s on 16 vCPUs (Intel Xeon).", "HSE06 Fermi sheets at 295 K, with their orbits in a magnetic field, in our DFT code (10 atoms): 862 s on 16 vCPUs (Intel Xeon).", "r²SCAN with spin–orbit coupling Fermi sheets at 295 K, with their orbits in a magnetic field, in our DFT code (10 atoms): 210 s on 16 vCPUs (Intel Xeon)."]}